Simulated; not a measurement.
{"material": "amorphous Zr₇₈Si₂₂ oxide", "family": "amorphous high-κ oxides", "design": {"base": "Zr", "second": "Si", "second_percent": 22, "third": null, "third_percent": 0, "fourth": null, "fourth_percent": 0, "nitrogen": 0}, "nominal_atomic_percent": {"O": 66.67, "Si": 7.33, "Zr": 26.0}, "method": "The learned potential PET-MAD-S 1.6 cooled 6 melts of about 100 atoms (starting temperature 3300 to 4400 K) at 73 to 97 K/ps, with its pressure corrected to DFT's, to 45% of their starting temperature, and then to 300 K in a few ps. r²SCAN+rVV10 then relaxed each glass's atoms and volume at 0 K. Springs kept the hot anions from pairing. So fast a quench leaves more disorder than a real glass has, and the composition may really crystallise or unmix. VASP then calculated the cells in r²SCAN+rVV10 at one k-point, without spin. A cell counts as relaxed if no force is over 0.15 eV/Å. A learned potential proposes how the ions follow a strain or a field, and directions in which it slides are pinned. That can leave one cell's modulus a fifth too high. The moduli are Voigt's averages, an upper bound. Neighbours are counted within 1.32 times the cation's usual distance to its three nearest anions, and their means are over the cations. The mean bond length averages each kind of bond's median. The formation energy is from the elements' crystals and molecules, whose runs had their own cutoff and k-meshes, with no correction. The electrons' responses are plain r²SCAN's. The spectrum is of independent electrons on a finer mesh, with the empty bands raised by HSE06's shift. Tauc's line is fitted where α is 30,000 to 200,000 per cm, and no gap is given where it ends well below the cells' lowest transitions. The index is at 633 nm, from ε∞ in a finite field, with that spectrum's dispersion.", "check_against_measurements": {"summary": "Against measurements on dense films and bulk glasses of oxides and oxynitrides, this method's mean error, and its root-mean-square error in a change, were: density 1% low and 5% (45 cases); Young's modulus 18% low and 21% (29 cases); index 1% high and 3% (34 cases); dielectric constant κ 3% low and 37% (76 cases); Tauc gap 13% low and 23% (31 cases, and 1 with no value). Over amorphous materials of all sorts, they were 1% high and 2% for 50 bond lengths, and 1% high and 13% for 53 coordination numbers. No formation energy or thermal conductivity was compared.", "properties": {"density": {"bar": "met", "least_change_taken_as_resolved": "12%"}, "Young's modulus": {"bar": "missed, with an error in a change of 21% (23% among films), against a bar of 11% and 64% for predicting no change", "least_change_taken_as_resolved": "26%"}, "refractive index": {"bar": "missed, with an error in a change of 4.1% among films, against a bar of 3.5% and 19% for predicting no change", "least_change_taken_as_resolved": "7%"}, "dielectric constant κ": {"bar": "missed, with an error in a change of 37% (45% among films), against a bar of 15% and 90% for predicting no change", "least_change_taken_as_resolved": "57%"}, "Tauc gap": {"bar": "missed, with an error in a change of 23%, against a bar of 9% and 39% for predicting no change", "least_change_taken_as_resolved": "26%"}, "mean bond length": {"bar": "missed, with an error in a change of 2.7% among films, against a bar of 2% and 22% for predicting no change", "least_change_taken_as_resolved": "4%"}, "mean coordination number": {"bar": "missed, with an error in a change of 13% (15% among films), against a bar of 10% and 69% for predicting no change", "least_change_taken_as_resolved": "17%"}}}, "known_limit": "In the comparison with measurements, five of nine films with much La or Zr had a calculated κ of 1.6 to 1.8 times the measured one, though two of LaLuO₃ had a third too little. So a rise in κ that comes from adding either may not be real.", "density_g_per_cm3": {"mean": 4.811, "standard_error": 0.037, "cells": 6}, "youngs_modulus_gpa": {"mean": 122.451, "standard_error": 4.044, "cells": 6}, "refractive_index": {"mean": 2.054, "standard_error": 0.008, "cells": 4}, "static_dielectric_constant": {"mean": 19.59, "standard_error": 0.989, "cells": 4}, "tauc_gap_ev": {"mean": 5.3, "standard_error": 0.03, "cells": 4}, "mean_coordination": {"mean": 5.85, "standard_error": 0.043, "cells": 6}, "mean_bond_length_angstrom": {"mean": 2.052, "standard_error": 0.005, "cells": 6}, "formation_energy_ev_per_atom": {"mean": -3.49, "standard_error": 0.005, "cells": 6}, "reuss_lower_bound_on_youngs_modulus_gpa": 112.281, "neighbours": {"O": {"Si": {"number": 0.445, "median_distance_angstrom": 1.633}, "Zr": {"number": 2.48, "median_distance_angstrom": 2.127}}, "Si": {"O": {"number": 4.045, "median_distance_angstrom": 1.633}}, "Zr": {"O": {"number": 6.359, "median_distance_angstrom": 2.127}}}, "spectrum": {"note": "Near and below the gap it includes the defect states that so fast a quench leaves.", "photon_energy_ev": [4.3, 4.8, 5.3, 5.8, 6.3, 6.8, 7.3, 7.8, 8.3], "epsilon_2": [0.0, 0.0, 0.027, 0.476, 1.804, 3.534, 4.603, 4.968, 4.855]}, "notes_on_the_results": {"remarks": ["HSE06's highest filled and lowest empty levels at Γ, which may be a defect's, lie 5.26, 5.07, 5.26, 5.22 eV apart in the cells. It puts the six levels on each side of the gap 1.15 eV further apart, on average, than r²SCAN does.", "Tauc's line is fitted to the cells' mean r²SCAN spectrum of independent electrons, raised by that much, where α is 30,000 to 200,000 cm⁻¹. α first reaches 10,000 cm⁻¹ at 5.50 eV and 100,000 cm⁻¹ at 6.00 eV.", "The cells' own indices are 2.041, 2.040, 2.068, 2.068, and those cells' mean density is 4.833 g/cm³."]}, "run_times": ["melt and quench on the learned potential PET-MAD-S 1.6 (with VASP's single points, to correct its pressure), 6 runs (99 to 102 atoms): 4,389 to 6,895 s each on 4 vCPUs (AMD EPYC, Intel Xeon).", "r²SCAN+rVV10 relaxation in VASP, 6 runs (99 to 102 atoms): 283 to 680 s each on 16 vCPUs (AMD EPYC, Intel Xeon).", "r²SCAN response to a field in VASP, 4 runs (99 to 102 atoms): 1,019 to 2,737 s each on 16 vCPUs (AMD EPYC, Intel Xeon).", "r²SCAN+rVV10 force constants in VASP, 4 runs (99 to 102 atoms): 545 to 965 s each on 16 vCPUs (AMD EPYC, Intel Xeon).", "r²SCAN+rVV10 elastic constants in VASP, 6 runs (99 to 102 atoms): 671 to 5,325 s each on 16 vCPUs (AMD EPYC, Intel Xeon).", "HSE06 levels in VASP, 4 runs (99 to 102 atoms): 140 to 299 s each on 16 vCPUs (AMD EPYC, Intel Xeon).", "r²SCAN optical spectrum in VASP, 4 runs (99 to 102 atoms): 771 to 959 s each on 16 vCPUs (AMD EPYC)."]}